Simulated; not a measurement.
{"formula": "Mg3NiPt2", "space_group": "Cmmm", "property": "orbital make-up of the electronic states", "method": {"name": "r²SCAN, with Löwdin's projections of the states", "program": "our DFT code", "known_error": "In our tests on 61 crystals, our DFT code and VASP agreed within 0.05 eV on a centre and 1 point on a share nine times in ten, but another choice of orbitals often changes a share by 10 to 60% of itself, and typically moves a centre by 0.1 eV, or by 0.3 for an early metal's d and 0.7 for a metal's p."}, "notes": ["Our DFT code projects the states on free atoms' orbitals, made orthogonal by Löwdin's method, and our own script averages over energy, so counts and shares are approximate.", "A shell's centre is the mean energy of the middle 80% of its filled states, over all its element's atoms, and its marks are the means around their 10% and 90% points. Its count includes its share of the bonds, so a formally empty shell has one too.", "Energies are from the Fermi level, and states are counted down to −12 eV. A shell may have gaps between its marks, so its centre is a mean and needn't be a level. Weight in a distant band can pull a mark far out, and the centre too.", "Densities of states are of both spins, and are converged to about 5%, except beside narrow peaks and in dips. Those at the Fermi level are averaged over about 0.1 eV, so beside a steep edge they take in its tail.", "These states are calculated without spin–orbit coupling, which would split Pt 5d."], "caution": "Some of these results are doubtful; see the notes after them.", "structure": {"cell": {"a": 4.153, "b": 12.472, "c": 3.46}, "sites": [["Mg", "2a", 0, 0, 0], ["Mg", "4i", 0, 0.3348, 0], ["Ni", "2c", 0.5, 0, 0.5], ["Pt", "4j", 0, 0.1633, 0.5]], "relaxed_in": "r²SCAN", "starting_structure": "a calculated one from the Alexandria database"}, "values": {"filled_shells": {"Ni 3d": {"electrons_per_atom": 9.1, "centre_eV": -1.4, "lower_mark_eV": -2.6, "upper_mark_eV": -0.8}, "Pt 5d": {"electrons_per_atom": 9.4, "centre_eV": -3.37, "lower_mark_eV": -4.7, "upper_mark_eV": -1.8}}, "states_at_the_fermi_level_per_eV_per_atom": 0.23, "mean_states_per_eV_per_atom_in_ranges_from_the_fermi_level": {"−1.5 to 0 eV": 1.02, "−0.3 to 0 eV": 0.27, "0 to 0.3 eV": 0.23, "0 to 1.5 eV": 0.3}, "shares_at_the_fermi_level_percent": {"Ni 3d": 21, "Pt 5d": 14, "the rest": 65}, "states_at_the_fermi_level_per_eV_per_atom_of_its_element": {"Ni 3d": 0.29, "Pt 5d": 0.1}}, "ground_state": {"method": "r²SCAN", "program": "our DFT code", "energy_above_hull_meV_per_atom": 39, "magnetic_order": "none"}, "notes_on_the_results": {"notes": ["Within 1.5 eV of the Fermi level the density of states, per eV and atom and averaged over about 0.1 eV, is highest (2.72) at −1.25 eV. It stays above half of that from −1.58 to −1.02 eV, which reaches beyond those 1.5 eV. Within 1.5 eV of the Fermi level it is lowest (0.22) at +0.30 eV.", "The rest of the states lies in shells that aren't named, such as most elements' outer s, or in no orbital, as between the atoms. At the Fermi level it is so large that the named shells are a poor description. Most metals' empty p shells aren't projected on, so their neighbours' counts and shares take in part of that weight."]}, "run_times": {"this_property": ["Our DFT code, r²SCAN single point with density of states (6 atoms, 810 k-points, 5,491-point k-mesh for the density of states): 18 s on 16 vCPUs (AMD EPYC)."]}}